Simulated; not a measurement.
{"formula": "KBBr4", "space_group": "Pmn2_1", "property": "refractive index and optical absorption", "method": {"name": "r²SCAN+rVV10 by independent particles, moved to HSE06's gap, without excitons, local fields, phonons or spin–orbit coupling", "program": "dft", "known_error": "In our tests on 54 crystals with direct gaps over 1.2 eV, it missed the refractive index measured below the gap by 3% on average, while Abbe numbers were about a quarter too high, and absorption near the edge was often only half the measured."}, "notes": ["The onsets rest on HSE06's gap, which is too narrow in such halides, and leave out excitons, which lower a real edge and so take back part of that error. In our tests on five, that gap lay from 1.5 eV under the measured edge of absorption to 0.3 above it.", "Coordinates of k are in the reciprocal axes of the conventional cell.", "The remaining notes are on the crystal's structure and ground state.", "The gap of a halide in r²SCAN+rVV10 is typically 25 to 35% too narrow, by our tests."], "caution": "The crystal's structure or ground state is in some doubt; see the notes after the results.", "values": {"refractive_index_at_long_wavelengths": 1.74, "electronic_permittivity": 3.03, "refractive_index_at_589_nm": 1.77, "refractive_index_at_589_nm_by_polarisation": {"along a": 1.76, "along b": 1.77, "along c": 1.78}, "birefringence_at_long_wavelengths": 0.018, "birefringence_at_589_nm": 0.019, "abbe_number": 40, "onset_of_direct_absorption_at_1_per_μm_eV": 6.19, "onset_above_band_gap_eV": 0.25, "onset_of_direct_absorption_at_10_per_μm_eV": 6.66, "direct_absorption_at_589_nm_per_μm": 0, "efficiency_of_an_ideal_solar_cell_0.5_μm_thick_by_direct_absorption_percent": 0.0}, "structure": {"cell": {"a": 9.371, "b": 5.944, "c": 6.551}, "sites": [["K", "2a", 0, 0.2112, 0], ["B", "2a", 0, 0.8376, 0.5349], ["Br", "2a", 0, 0.1777, 0.5147], ["Br", "2a", 0, 0.7176, 0.2454], ["Br", "4b", 0.1736, 0.7346, 0.6939]], "relaxed_in": "r²SCAN+rVV10", "starting_structure": "a calculated one from the Open Quantum Materials Database"}, "ground_state": {"method": "r²SCAN+rVV10", "program": "dft", "energy_above_hull_meV_per_atom": 15, "magnetic_order": "none"}, "notes_on_the_results": {"notes": ["Every transition is moved up by 0.85 eV, which makes the least direct gap 5.99 eV, as in HSE06. The band gap in HSE06 is 5.93 eV, and without phonons nothing is absorbed between the two.", "The transition across r²SCAN+rVV10's least direct gap, at the zone-boundary point k = (0, 0.5, 0), is forbidden or nearly so: its Kane energy 2|p|²/m is under 0.01 eV. The first transition at that point whose mean Kane energy is 1 eV or more lies 1.13 eV higher.", "Some polarisation reaches 1 per μm at 6.13 eV, and at 6.30 eV all of them do, a spread of 0.18 eV. By axis, it is first reached at 6.13 eV along a, 6.30 eV along b and 6.23 eV along c.", "Up to 13 eV, the mean ε₂, smoothed by 0.1 eV, has peaks of 4.4 at 7.7 eV, 4.7 at 8.5 eV, 5.8 at 10.0 eV and 4.9 at 11.0 eV.", "The remaining notes are on the crystal's structure and ground state.", "The crystal's relaxation moved far from the starting structure.", "The crystal lies 15 meV per atom above another structure of this formula, one built by analogy with a form of KGaBr₄, in space group R3c."]}, "run_times": {"this_property": ["HSE06 single point with band energies (12 atoms, 18 k-points, bands at 8 k-points): 9 s on 16 vCPUs (AMD EPYC).", "r²SCAN+rVV10 single point with independent-particle optics (12 atoms, 48 k-points, 24-point k-mesh for the optics, 104 bands, k·p interpolation between the k-points): 68 s on 4 vCPUs (Intel Xeon).", "r²SCAN+rVV10 single point with independent-particle optics (12 atoms, 48 k-points, 1 k-point for the optics, 36 empty bands): 42 s on 4 vCPUs (Intel Xeon).", "Together these used 9.7 vCPU-minutes."]}}